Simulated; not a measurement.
{"formula": "CsK2AgO", "space_group": "P4/mmm", "property": "effective masses", "method": {"name": "r²SCAN+rVV10 without spin–orbit coupling or phonons, as the bare bands' conductivity masses, averaged over each edge's carriers at 300 K", "program": "The DFT code and BoltzTraP2 26.3.1"}, "notes": ["A carrier's mass is the harmonic mean over directions.", "The distance to the next band is the least at one k-point, among the states within 0.1 eV of the edge.", "The remaining notes are on the crystal's structure and ground state.", "r²SCAN+rVV10 puts Cu's and Ag's filled d levels too high, so such a compound's gap is typically 0.6 to 1.1 eV too narrow, and can close."], "caution": "Some of these results are doubtful; see the notes after them.", "values": {"electron_mass_mₑ": 0.43, "electron_masses_by_direction_mₑ": {"in the ab plane": 0.6, "along c": 0.28}, "electron_density_of_states_mass_mₑ": 0.44, "effective_density_of_conduction_states_at_300_K_per_cm3": 7.3e+18, "conduction_bottom_at": "Z", "distance_to_the_next_conduction_band_eV": 2.49, "hole_mass_mₑ": 1.2, "hole_masses_by_direction_mₑ": {"in the ab plane": 20, "along c": 0.4}, "hole_density_of_states_mass_mₑ": 4.1, "effective_density_of_valence_states_at_300_K_per_cm3": 2.1e+20, "valence_top_at": "Γ", "distance_to_the_next_valence_band_eV": 0.34}, "structure": {"cell": {"a": 5.28, "c": 5.791}, "sites": [["Cs", "1a", 0, 0, 0], ["K", "2e", 0, 0.5, 0.5], ["Ag", "1c", 0.5, 0.5, 0], ["O", "1b", 0, 0, 0.5]], "relaxed_in": "r²SCAN+rVV10", "starting_structure": "a calculated one from the Alexandria database"}, "ground_state": {"method": "r²SCAN+rVV10", "program": "dft", "energy_above_hull_meV_per_atom": 120, "magnetic_order": "none"}, "notes_on_the_results": {"notes": ["The gap of these bands, 0.11 eV, is well under HSE06's with spin–orbit coupling, 0.89, so a light band's mass is probably too light."], "on_the_method": {"known_error": "These bands' gap is far from HSE06's, which our tests don't cover, and a light band's mass can then be off by a factor of two or more."}}, "run_times": {"this_property": ["r²SCAN+rVV10 single point with band energies, 2 runs (5 atoms, 150 k-points): 12 s (bands at 45 k-points) and 20 s (bands at 177 k-points) on 4 vCPUs (Intel Xeon).", "r²SCAN+rVV10 single point with band energies, 4 runs (5 atoms, 150 k-points): from 6 s to 12 s (both of those: bands at 320 k-points) on 16 vCPUs (Intel Xeon), summing to 33 s.", "BoltzTraP2, band interpolation and Boltzmann transport (5 atoms, 4 bands, 682 irreducible k-points): 16 s on 4 vCPUs (AMD EPYC).", "Together these used 12 vCPU-minutes."]}}